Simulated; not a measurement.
{"series": "on bare Pt(111): MoCl₅ loses one Cl after another, the first as it arrives from the gas", "what_changes": "the number of ligands already lost", "about": "These values are gathered from the members' own records, and the series may have further members that aren't given here. A pair of members is compared in the methods that have both. The methods disagree on it if two put it in opposite orders, each by more than any stated margin, and it's otherwise too close to tell if one is within that margin. Signs are counted likewise. A percentage is null where the mean size is within the margin. Agreement between methods doesn't show that they're right.", "quantities": [{"quantity": "the barrier from the lowest earlier minimum on the surface to the saddle, in eV", "methods_and_checks": [{"for": ["0"], "about": "Plane-wave PAW DFT on slabs in the DFT code, with no zero-point terms. A learned potential proposed the structures, r²SCAN+rVV10 converged them, and any other method is a single point on those. This sort of step missed our check against measurements. Against 10 barriers from the gas to the dissociation of H₂, CH₄ and NH₃ on elemental metals, derived from experiments, r²SCAN+rVV10 was off by 0.34 eV on average (55% of their mean size), and too low in 9. Of 24 differences over 0.3 eV between those cases, r²SCAN+rVV10 had the right sign in 24, and was off by 0.26 eV (35%) on average. Most of the references are for a rigid face, where ours relaxes. That of H₂ on Ru is on the way in from the gas, where ours is a later saddle. No precursor was checked. RPBE has no dispersion term, so can put a state that dispersion binds, as it does a large adsorbed molecule, far too high. The methods' agreement is therefore also counted without it."}, {"for": ["1"], "about": "Plane-wave PAW DFT on slabs in the DFT code, with no zero-point terms. A learned potential proposed the structures, r²SCAN+rVV10 converged them, and any other method is a single point on those. This sort of step hasn't been checked against measurements. Where 17 of our saddles' energies from the gas were set against experiments, mostly for small molecules on silicon and metals, r²SCAN+rVV10 was off by 0.38 eV on average (70% of their mean size), and too low in 16. On the same structures the error was 0.30 eV (55%) in rev-vdW-DF2, 0.28 eV (51%) in RPBE. RPBE has no dispersion term, so can put a state that dispersion binds, as it does a large adsorbed molecule, far too high. The methods' agreement is therefore also counted without it."}], "members": [{"member": "0", "note": "Its own record lists a doubt.", "r²SCAN+rVV10": 0.18, "rev-vdW-DF2": 0.16, "RPBE": 0.07}, {"member": "1", "note": "Its own record lists a doubt.", "r²SCAN+rVV10": 0.23, "rev-vdW-DF2": -0.04, "RPBE": -0.19}], "agreement": {"margin": 0.03, "all methods but RPBE": {"on_each_member's_sign": {"agree": 1, "disagree": 1}, "on_each_pair's_order": {"agree": 0, "disagree": 1}}, "all methods": {"on_each_member's_sign": {"agree": 1, "disagree": 1}, "on_each_pair's_order": {"agree": 0, "disagree": 1}}, "rev-vdW-DF2 against r²SCAN+rVV10": {"on_each_member's_sign": {"agree": 1, "disagree": 1}, "on_each_pair's_order": {"agree": 0, "disagree": 1}, "mean_difference": -0.145, "mean_absolute_difference_as_percent_of_the_mean_size": 70.7, "mean_absolute_difference_in_changes_between_members_as_percent_of_their_mean_size": 500.0}, "RPBE against r²SCAN+rVV10": {"on_each_member's_sign": {"agree": 1, "disagree": 1}, "on_each_pair's_order": {"agree": 0, "disagree": 1}, "mean_difference": -0.265, "mean_absolute_difference_as_percent_of_the_mean_size": 129.3, "mean_absolute_difference_in_changes_between_members_as_percent_of_their_mean_size": 620.0}}}, {"quantity": "the largest rise on the whole way from the reactants to the products, any desorption included, in eV", "methods_and_checks": [{"for": ["0"], "about": "Plane-wave PAW DFT on slabs in the DFT code, with no zero-point terms. A learned potential proposed the structures, r²SCAN+rVV10 converged them, and any other method is a single point on those. This sort of step missed our check against measurements. Against 10 barriers from the gas to the dissociation of H₂, CH₄ and NH₃ on elemental metals, derived from experiments, r²SCAN+rVV10 was off by 0.34 eV on average (55% of their mean size), and too low in 9. Of 24 differences over 0.3 eV between those cases, r²SCAN+rVV10 had the right sign in 24, and was off by 0.26 eV (35%) on average. Most of the references are for a rigid face, where ours relaxes. That of H₂ on Ru is on the way in from the gas, where ours is a later saddle. No precursor was checked. RPBE has no dispersion term, so can put a state that dispersion binds, as it does a large adsorbed molecule, far too high. The methods' agreement is therefore also counted without it."}, {"for": ["1"], "about": "Plane-wave PAW DFT on slabs in the DFT code, with no zero-point terms. A learned potential proposed the structures, r²SCAN+rVV10 converged them, and any other method is a single point on those. This sort of step hasn't been checked against measurements. Where 17 of our saddles' energies from the gas were set against experiments, mostly for small molecules on silicon and metals, r²SCAN+rVV10 was off by 0.38 eV on average (70% of their mean size), and too low in 16. On the same structures the error was 0.30 eV (55%) in rev-vdW-DF2, 0.28 eV (51%) in RPBE. RPBE has no dispersion term, so can put a state that dispersion binds, as it does a large adsorbed molecule, far too high. The methods' agreement is therefore also counted without it."}], "members": [{"member": "0", "note": "Its own record lists a doubt.", "r²SCAN+rVV10": 0.18, "rev-vdW-DF2": 0.16, "RPBE": 0.07}, {"member": "1", "note": "Its own record lists a doubt.", "r²SCAN+rVV10": 0.23, "rev-vdW-DF2": 0.0, "RPBE": 0.0}], "agreement": {"margin": 0.03, "all methods but RPBE": {"on_each_member's_sign": {"agree": 1, "disagree": 0, "too_close_to_tell": 1}, "on_each_pair's_order": {"agree": 0, "disagree": 1}}, "all methods": {"on_each_member's_sign": {"agree": 1, "disagree": 0, "too_close_to_tell": 1}, "on_each_pair's_order": {"agree": 0, "disagree": 1}}, "rev-vdW-DF2 against r²SCAN+rVV10": {"on_each_member's_sign": {"agree": 1, "disagree": 0, "too_close_to_tell": 1}, "on_each_pair's_order": {"agree": 0, "disagree": 1}, "mean_difference": -0.125, "mean_absolute_difference_as_percent_of_the_mean_size": 61.0, "mean_absolute_difference_in_changes_between_members_as_percent_of_their_mean_size": 420.0}, "RPBE against r²SCAN+rVV10": {"on_each_member's_sign": {"agree": 1, "disagree": 0, "too_close_to_tell": 1}, "on_each_pair's_order": {"agree": 0, "disagree": 1}, "mean_difference": -0.17, "mean_absolute_difference_as_percent_of_the_mean_size": 82.9, "mean_absolute_difference_in_changes_between_members_as_percent_of_their_mean_size": 240.0}}}, {"quantity": "the reaction energy, in eV", "methods_and_checks": [{"for": ["0"], "about": "Plane-wave PAW DFT on slabs in the DFT code, with no zero-point terms. A learned potential proposed the structures, r²SCAN+rVV10 converged them, and any other method is a single point on those. This sort of step missed our check against measurements. Against 10 barriers from the gas to the dissociation of H₂, CH₄ and NH₃ on elemental metals, derived from experiments, r²SCAN+rVV10 was off by 0.34 eV on average (55% of their mean size), and too low in 9. Of 24 differences over 0.3 eV between those cases, r²SCAN+rVV10 had the right sign in 24, and was off by 0.26 eV (35%) on average. Most of the references are for a rigid face, where ours relaxes. That of H₂ on Ru is on the way in from the gas, where ours is a later saddle. No precursor was checked. RPBE has no dispersion term, so can put a state that dispersion binds, as it does a large adsorbed molecule, far too high. The methods' agreement is therefore also counted without it."}, {"for": ["1"], "about": "Plane-wave PAW DFT on slabs in the DFT code, with no zero-point terms. A learned potential proposed the structures, r²SCAN+rVV10 converged them, and any other method is a single point on those. This sort of step hasn't been checked against measurements. Where 17 of our saddles' energies from the gas were set against experiments, mostly for small molecules on silicon and metals, r²SCAN+rVV10 was off by 0.38 eV on average (70% of their mean size), and too low in 16. On the same structures the error was 0.30 eV (55%) in rev-vdW-DF2, 0.28 eV (51%) in RPBE. RPBE has no dispersion term, so can put a state that dispersion binds, as it does a large adsorbed molecule, far too high. The methods' agreement is therefore also counted without it."}], "members": [{"member": "0", "note": "Its own record lists a doubt.", "r²SCAN+rVV10": -3.42, "rev-vdW-DF2": -2.58, "RPBE": -0.41}, {"member": "1", "note": "Its own record lists a doubt.", "r²SCAN+rVV10": 0.03, "rev-vdW-DF2": -0.15, "RPBE": -0.28}], "agreement": {"margin": 0.03, "all methods but RPBE": {"on_each_member's_sign": {"agree": 1, "disagree": 0, "too_close_to_tell": 1}, "on_each_pair's_order": {"agree": 1, "disagree": 0}}, "all methods": {"on_each_member's_sign": {"agree": 1, "disagree": 0, "too_close_to_tell": 1}, "on_each_pair's_order": {"agree": 1, "disagree": 0}}, "rev-vdW-DF2 against r²SCAN+rVV10": {"on_each_member's_sign": {"agree": 1, "disagree": 0, "too_close_to_tell": 1}, "on_each_pair's_order": {"agree": 1, "disagree": 0}, "mean_difference": 0.33, "mean_absolute_difference_as_percent_of_the_mean_size": 29.6, "mean_absolute_difference_in_changes_between_members_as_percent_of_their_mean_size": 29.6}, "RPBE against r²SCAN+rVV10": {"on_each_member's_sign": {"agree": 1, "disagree": 0, "too_close_to_tell": 1}, "on_each_pair's_order": {"agree": 1, "disagree": 0}, "mean_difference": 1.35, "mean_absolute_difference_as_percent_of_the_mean_size": 96.2, "mean_absolute_difference_in_changes_between_members_as_percent_of_their_mean_size": 96.2}}}]}